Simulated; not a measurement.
{"layers_of": "N", "formula": "N", "series": "Only the coverage changes.", "face": "hexagonal MoSi₂(10-11)", "about": "Part of a network of reactions for the thermal atomic layer deposition of MoSi2 on itself. The slab was cut from the crystal at rev-vdW-DF2's lattice (a = 4.612, c = 6.600 Å), and is 6.8 Å thick, with its lowest 45% of atoms held and Si outermost. In rev-vdW-DF2 it had the lowest surface energy, by only 0.7%, of 24 endings of 6 low-index faces that aren't polar, each in its smallest cell, at chemical potentials midway between those of the film's equilibria with its two neighbouring solids. In rev-vdW-DF2's tests of this slab with Cl, CO and an adatom, a finer k-mesh than the energies' moved an energy of adsorption by up to 0.02 eV (1.5%), a wider cell (where the site was the same) by 0.02 eV (1.3%), and more held layers by 0.03 eV (2.0%), where the percentages are of those energies' mean size. The solid MoSi2 of a cycle's reactions is the usual form, against which this one's static energy is +0.028 eV an atom in rev-vdW-DF2. The film is taken to be this form of the crystal, though it may grow in another, or be amorphous.", "method": "Plane-wave PAW DFT in our DFT code. rev-vdW-DF2 made the structures and vibrations, from starts that learned potentials proposed, and r²SCAN+rVV10, optB88-vdW and RPBE are single points on those structures. optB88-vdW is close kin to rev-vdW-DF2, so their agreement shows little. RPBE has no dispersion, so it binds large fragments too weakly, to the slab and to each other. A star marks what is adsorbed. Energies are electronic, with no zero-point energy unless they say so. PET-MAD ran with D3 dispersion. The slab is Mo18Si42, with its lowest 27 atoms held, in a cell of 1.07 nm² by 22.5 Å, with a dipole correction. Its k-mesh is 2×2 shifted for structures and 3×3 for energies, which are extrapolated from a Gaussian smearing of 0.2 eV. Each energy had a search for lower electronic states. rev-vdW-DF2's also tested for a magnet, and the other methods have spin only where it found one. Each layer is the lowest that was found with every copy whole and touching the slab, and with no atom of the slab over about 1.8 Å from its site. It has to repeat with the cell, so an order that doesn't fit is missed. Copies may not come within bonding distance, of about 1.25 single bonds, except by metal, Si or B atoms, or as bare P. Nothing here tests a layer against breaking up, or against a compound of the film.", "known_errors": ["Against 9 binding energies of H, O and small molecules on Ru, Rh and Ir, derived from measurements, the mean absolute error was 0.33 eV (29% of the mean size) in rev-vdW-DF2, 0.49 (43%) in r²SCAN+rVV10, 0.33 (29%) in optB88-vdW and 0.29 (25%) in RPBE. In rev-vdW-DF2, all of them were too strong. RPBE's error is mostly that of NH₃ and two alkanes, which it binds too weakly or not at all. In rev-vdW-DF2, 7 differences between them of over 0.2 eV (0.61 on average) were 25% off, and 100% had the right sign. So rev-vdW-DF2 missed our pass mark (0.2 eV and 25%, with differences under 50% off and 85% right in sign). Trends between faces are barely tested. No measured case had a halogen, a precursor or a large ligand, or was on Mo or a compound.", "Against the 7 densest layers seen in vacuum on Ru and Rh, the mean absolute error was 0.10 of a layer (17% of the mean size) in rev-vdW-DF2, 0.14 (23%) in r²SCAN+rVV10, 0.10 (17%) in optB88-vdW and 0.08 (14%) in RPBE. Ours end where one more molecule binds by under 30 kT, partly at assumed temperatures, and Cl's and Br's were 56% and 31% too dense in rev-vdW-DF2, though slow sticking may limit the measured ones. Against 2 measured falls of binding with coverage on Ru, the mean absolute error was 0.18 eV (41% of the mean size) in rev-vdW-DF2, 0.15 (34%) in r²SCAN+rVV10, 0.18 (40%) in optB88-vdW and 0.07 (16%) in RPBE. So rev-vdW-DF2 met our pass mark (20% in the layers, and 0.2 eV and 50% in the falls). No measured case was of a large ligand, or on Mo or a compound.", "For 42 random fragments and faces, a search twice as long from another seed differed by 0.010 eV a copy on average over 216 counts (4% of their mean change with coverage), and 0.24 at worst, where no atom of the slab had moved by over 0.8 Å. Where one had, it was 0.037 eV a copy on average over 69 counts (11% of their mean change with coverage), and 0.23 at worst.", "In 54 random cases with no spin in the narrower cells, VASP's r²SCAN+rVV10 gave the changes in a copy's mean energy with coverage within 0.011 eV of this program's on average (2.4% of their mean size), and 0.05 eV at worst."], "search": "At each count the learned potential PET-MAD began 64 to 128 relaxations, of ordered and random arrangements and of changes to the lowest. Another learned potential also ranked the lowest, with short anneals. DFT relaxed up to 4 of each count, and a lower one may exist.", "reaction": "½ N2(g) → N*", "how_to_read": "A further copy's energy is the mean for those added since the row before. Structures have z from the clean slab's highest atom. Only the last listed copy vibrates, with everything else still, and it needn't be a typical one.", "clean_face_in_rev-vdW-DF2": {"sides_Å": [[10.36, 0.0], [-1.12, 10.3]], "repeats_of_its_smallest_cell": 3, "work_function_eV": 5.07, "highest_atoms_Å": "Si 7.35 4.27 -2.24; Si 4.27 0.84 -2.24; Si 0.07 7.71 -2.24; Mo 5.42 5.99 -2.35; Mo 2.34 2.56 -2.35; Mo 8.50 9.43 -2.35; Mo 9.78 3.63 -1.65; Mo 6.70 0.19 -1.65; Mo 2.50 7.06 -1.65; Mo 5.26 3.06 -1.21; Mo 1.06 9.92 -1.21; Mo 8.34 6.49 -1.21; Si 0.32 1.28 -1.00; Si 6.47 8.15 -1.00; Si 3.40 4.71 -1.00; Si 7.66 2.41 -0.60; Si 3.46 9.27 -0.60; Si 0.38 5.84 -0.60; Si 1.50 3.45 0.00; Si 8.78 0.02 0.00; Si 4.57 6.89 0.00; Si 6.31 5.17 0.00; Si 3.23 1.74 0.00; Si 9.38 8.61 0.00"}, "layers": [{"copies": 1, "per_nm²": 0.9, "each_further_copy_eV": {"rev-vdW-DF2": -0.5, "r²SCAN+rVV10": -0.5, "optB88-vdW": -0.56, "RPBE": -0.09, "range": "0.47 eV, 114% of their mean size (0.06 eV without RPBE)", "signs": "agree"}, "in_rev-vdW-DF2": {"copies_by_their_bonds": {"N to 1 Mo and 2 Si": 1}, "bonds_to_the_slab_Å": {"N–Mo": "2.11", "N–Si": "1.77 to 1.78"}, "mean_bader_charge_e": -1.91, "work_function_eV": 5.14, "largest_move_of_a_slab_atom_Å": 0.29, "the_last_copy's_wavenumbers_cm-1": "380 474 649", "structure_Å": "N 2.29 10.35 0.42"}}, {"copies": 4, "per_nm²": 3.7, "each_further_copy_eV": {"rev-vdW-DF2": -0.74, "r²SCAN+rVV10": -0.85, "optB88-vdW": -0.8, "RPBE": -0.27, "range": "0.58 eV, 87% of their mean size (0.11 eV without RPBE)", "signs": "agree"}, "mean_of_all_copies_eV": {"rev-vdW-DF2": -0.68, "r²SCAN+rVV10": -0.76, "optB88-vdW": -0.74, "RPBE": -0.22}, "in_rev-vdW-DF2": {"copies_by_their_bonds": {"N to 1 Mo and 2 Si": 4}, "bonds_to_the_slab_Å": {"N–Mo": "2.11 to 2.28", "N–Si": "1.70 to 1.76"}, "to_the_nearest_other_copy_Å": "2.85 to 2.87", "mean_bader_charge_e": -1.98, "work_function_eV": 5.09, "largest_move_of_a_slab_atom_Å": 0.52, "the_last_copy's_wavenumbers_cm-1": "390 484 715", "structure_Å": "N 6.48 3.63 0.45; N 3.46 7.84 0.18; N 7.66 1.04 0.22; N 2.27 10.43 0.45"}}, {"copies": 6, "per_nm²": 5.6, "mean_of_all_copies_eV": {"rev-vdW-DF2": -0.67, "r²SCAN+rVV10": -0.81, "optB88-vdW": -0.72, "RPBE": -0.19}, "in_rev-vdW-DF2": {"copies_by_their_bonds": {"N to 1 Mo and 2 Si": 3, "N to 1 Mo and 3 Si": 2, "N to 2 Mo and 2 Si": 1}, "bonds_to_the_slab_Å": {"N–Mo": "2.27 to 2.51", "N–Si": "1.68 to 1.89"}, "to_the_nearest_other_copy_Å": "2.63 to 3.04", "mean_bader_charge_e": -2.07, "work_function_eV": 4.83, "largest_move_of_a_slab_atom_Å": 1.09, "the_last_copy_is_bonded": "N to 1 Mo and 2 Si", "the_last_copy's_wavenumbers_cm-1": "302 484 892", "structure_Å": "N 6.70 7.70 0.24; N 3.66 7.68 0.30; N 9.84 2.30 0.05; N 5.42 5.18 0.01; N 6.94 3.08 0.45; N 7.68 0.34 0.47"}}, {"copies": 8, "per_nm²": 7.5, "mean_of_all_copies_eV": {"rev-vdW-DF2": -0.76, "r²SCAN+rVV10": -0.88, "optB88-vdW": -0.81, "RPBE": -0.27}, "in_rev-vdW-DF2": {"copies_by_their_bonds": {"N to 1 Mo and 2 Si": 4, "N to 1 Mo and 3 Si": 3, "N to 2 Mo and 2 Si": 1}, "bonds_to_the_slab_Å": {"N–Mo": "2.22 to 2.54", "N–Si": "1.68 to 1.91"}, "to_the_nearest_other_copy_Å": "2.64 to 3.04", "copies_under_a_slab_atom": 2, "mean_bader_charge_e": -2.07, "work_function_eV": 4.88, "largest_move_of_a_slab_atom_Å": 1.12, "the_last_copy_is_bonded": "N to 1 Mo and 2 Si", "the_last_copy's_wavenumbers_cm-1": "349 500 730", "structure_Å": "N 6.65 7.74 0.22; N 3.63 7.78 0.28; N 9.82 2.33 0.05; N 2.26 3.12 0.02; N 5.39 5.23 -0.01; N 6.95 3.15 0.42; N 7.64 0.39 0.48; N 3.44 0.22 0.47"}}, {"copies": 10, "per_nm²": 9.4, "mean_of_all_copies_eV": {"rev-vdW-DF2": -0.9, "r²SCAN+rVV10": -1.04, "optB88-vdW": -0.97, "RPBE": -0.43}, "in_rev-vdW-DF2": {"copies_by_their_bonds": {"N to 3 Si": 4, "N to 1 Mo and 2 Si": 3, "N to 2 Mo and 2 Si": 2, "N to 1 Mo and 3 Si": 1}, "bonds_to_the_slab_Å": {"N–Mo": "2.12 to 2.51", "N–Si": "1.69 to 1.92"}, "to_the_nearest_other_copy_Å": "2.80 to 3.02", "copies_under_a_slab_atom": 2, "mean_bader_charge_e": -2.13, "work_function_eV": 5.12, "largest_move_of_a_slab_atom_Å": 1.2, "the_last_copy_is_bonded": "N to 1 Mo and 2 Si", "the_last_copy's_wavenumbers_cm-1": "313 468 792", "structure_Å": "N 4.81 5.67 0.19; N 7.27 8.94 0.96; N 6.48 3.43 0.40; N -0.58 7.27 0.65; N 3.41 3.32 -0.41; N -0.85 10.13 -0.35; N 1.63 5.21 0.73; N 8.67 1.53 0.83; N 1.16 2.30 0.96; N 2.21 10.60 0.48"}}, {"copies": 12, "per_nm²": 11.2, "mean_of_all_copies_eV": {"rev-vdW-DF2": -0.93, "r²SCAN+rVV10": -1.09, "optB88-vdW": -1.01, "RPBE": -0.46}, "in_rev-vdW-DF2": {"copies_by_their_bonds": {"N to 3 Si": 6, "N to 1 Mo and 2 Si": 3, "N to 2 Mo and 2 Si": 3}, "bonds_to_the_slab_Å": {"N–Mo": "2.17 to 2.33", "N–Si": "1.69 to 1.84"}, "to_the_nearest_other_copy_Å": "2.83 to 2.99", "copies_under_a_slab_atom": 3, "mean_bader_charge_e": -2.15, "work_function_eV": 5.35, "largest_move_of_a_slab_atom_Å": 1.16, "the_last_copy_is_bonded": "N to 2 Mo and 2 Si", "the_last_copy's_wavenumbers_cm-1": "388 567 769", "structure_Å": "N 1.05 2.29 0.97; N 8.60 1.79 0.81; N -0.82 7.30 0.58; N 3.38 0.43 0.58; N 6.38 6.76 -0.39; N 3.30 3.33 -0.39; N 1.32 5.22 0.81; N 4.40 8.66 0.81; N 6.46 3.86 0.58; N 4.13 5.73 0.97; N 7.21 9.16 0.97; N -0.90 10.20 -0.39"}}, {"copies": 14, "per_nm²": 13.1, "mean_of_all_copies_eV": {"rev-vdW-DF2": -0.98, "r²SCAN+rVV10": -1.14, "optB88-vdW": -1.05, "RPBE": -0.49}, "in_rev-vdW-DF2": {"copies_by_their_bonds": {"N to 3 Si": 6, "N to 2 Mo and 2 Si": 5, "N to 1 Mo and 2 Si": 3}, "bonds_to_the_slab_Å": {"N–Mo": "2.15 to 2.38", "N–Si": "1.68 to 1.87"}, "to_the_nearest_other_copy_Å": "2.76 to 2.95", "copies_under_a_slab_atom": 3, "mean_bader_charge_e": -2.12, "work_function_eV": 5.3, "largest_move_of_a_slab_atom_Å": 1.31, "the_last_copy_is_bonded": "N to 3 Si", "the_last_copy's_wavenumbers_cm-1": "470 635 836", "structure_Å": "N 7.18 9.27 0.93; N 9.09 4.55 0.18; N -0.86 10.26 -0.34; N 6.39 6.79 -0.35; N 3.44 0.63 0.60; N 6.27 3.88 0.59; N 8.59 1.90 0.74; N 4.03 5.88 0.96; N 0.99 2.45 0.95; N 3.26 3.45 -0.41; N 1.32 5.37 0.73; N -0.95 7.37 0.66; N 1.84 8.04 0.21; N 4.44 8.79 0.75"}}, {"copies": 15, "per_nm²": 14.1, "mean_of_all_copies_eV": {"rev-vdW-DF2": -1.01, "r²SCAN+rVV10": -1.17, "optB88-vdW": -1.08, "RPBE": -0.51}, "in_rev-vdW-DF2": {"copies_by_their_bonds": {"N to 2 Mo and 2 Si": 6, "N to 3 Si": 6, "N to 1 Mo and 2 Si": 3}, "bonds_to_the_slab_Å": {"N–Mo": "2.20 to 2.33", "N–Si": "1.68 to 1.83"}, "to_the_nearest_other_copy_Å": "2.75 to 2.86", "copies_under_a_slab_atom": 3, "mean_bader_charge_e": -2.11, "work_function_eV": 5.29, "largest_move_of_a_slab_atom_Å": 1.32, "the_last_copy_is_bonded": "N to 2 Mo and 2 Si", "the_last_copy's_wavenumbers_cm-1": "416 543 800", "structure_Å": "N 6.41 6.86 -0.37; N 3.26 0.56 0.65; N 8.64 1.97 0.70; N 1.36 5.40 0.70; N 6.34 4.00 0.64; N 9.41 7.43 0.64; N -0.87 10.30 -0.37; N 3.33 3.43 -0.37; N 0.98 2.49 0.94; N 9.14 4.62 0.17; N 7.14 9.36 0.94; N 1.86 8.06 0.17; N 4.44 8.84 0.70; N 4.06 5.92 0.94; N 6.06 1.19 0.17"}}, {"copies": 16, "per_nm²": 15.0, "mean_of_all_copies_eV": {"rev-vdW-DF2": -0.68, "r²SCAN+rVV10": -0.8, "optB88-vdW": -0.76, "RPBE": -0.18}, "in_rev-vdW-DF2": {"copies_by_their_bonds": {"N to 1 Mo and 2 Si": 4, "N to 2 Si": 3, "N to 2 Mo and 2 Si": 3, "N to 1 Mo and 3 Si": 2, "N to 3 Si": 2, "N to 1 Mo and 1 Si": 1, "N to 2 Mo and 1 Si": 1}, "bonds_to_the_slab_Å": {"N–Mo": "1.83 to 2.49", "N–Si": "1.64 to 1.95"}, "to_the_nearest_other_copy_Å": "2.56 to 2.91", "copies_under_a_slab_atom": 7, "mean_bader_charge_e": -2.02, "work_function_eV": 5.48, "largest_move_of_a_slab_atom_Å": 1.44, "the_last_copy_is_bonded": "N to 2 Mo and 2 Si", "the_last_copy's_wavenumbers_cm-1": "326 614 825", "structure_Å": "N 7.50 3.91 1.18; N 3.28 7.31 0.50; N 5.25 9.23 0.16; N 7.70 8.35 -0.66; N 7.83 9.55 1.76; N 1.67 4.92 0.75; N 4.81 2.15 0.45; N -0.54 7.43 0.63; N -0.41 5.29 -0.76; N 2.28 10.01 0.65; N 7.60 1.26 -0.02; N -0.75 10.11 -0.45; N 10.09 2.63 0.29; N 2.18 2.16 1.72; N 6.06 6.57 1.12; N 4.33 4.90 -0.51"}}], "denser_layers": "The search stopped once further copies bound over 3.5 eV more weakly than a lone one on PET-MAD. Beyond 15 in the cell further copies bind over 3.5 eV more weakly than a lone one in rev-vdW-DF2, so those rows are forced packings. A real layer may saturate well before that, or take up more by rebuilding the face further.", "unevenness": "In rev-vdW-DF2 these counts lie above patches of a thinner and a denser layer: 4 (1.30 eV a cell), 6 (2.02 eV a cell), 8 (1.99 eV a cell), 10 (1.08 eV a cell), 12 (0.95 eV a cell), 14 (0.39 eV a cell). Either the copies gather into islands, or the denser layer rebuilds the face, or the cell or the search missed a lower arrangement.", "whether_the_methods_agree_on_further_copies": {"margin_eV": 0.05, "on_each_member's_sign": {"agree": 2, "disagree": 0}, "on_each_pair's_order": {"agree": 1, "disagree": 0}}, "doubts": ["Some of these results are doubtful; see the notes after them."], "notes_on_the_results": {"doubts": ["With 6, 8, 10, 12, 14, 15, 16 in the cell, atoms of the slab move by up to 1.4 Å, which the listed structures don't show. So those energies include a lifting of atoms or a rebuilding of the face, which wasn't searched for itself. They can lie several eV a cell above the lowest, so no further copy's energy is listed between such a row and the next."]}, "run_times": ["a search for a fragment's layers with the learned potential PET-MAD (76 atoms): 1,900 s on 16 vCPUs (Intel Xeon).", "anneals by molecular dynamics, and relaxations with a learned potential, and not DFT, 9 runs (61 to 76 atoms): 77 to 139 s each on one shared H100.", "relaxations with a learned potential, and not DFT, 9 runs (61 to 76 atoms): 1 to 2 s each on one shared H100.", "rev-vdW-DF2 relaxation of a slab in our DFT code, 36 runs (60 to 76 atoms): 35 to 405 s each on 16 vCPUs (AMD EPYC, Intel Xeon).", "rev-vdW-DF2 single point on a slab in our DFT code, with a search for lower electronic states, 11 runs (60 to 76 atoms): 17 to 655 s each on 16 vCPUs (AMD EPYC, Intel Xeon).", "r²SCAN+rVV10 single point on a slab in our DFT code, with a search for lower electronic states, 10 runs (60 to 76 atoms): 57 to 289 s each on 16 vCPUs (AMD EPYC, Intel Xeon).", "optB88-vdW single point on a slab in our DFT code, with a search for lower electronic states, 10 runs (60 to 76 atoms): 24 to 104 s each on 16 vCPUs (AMD EPYC, Intel Xeon).", "RPBE single point on a slab in our DFT code, with a search for lower electronic states, 10 runs (60 to 76 atoms): 16 to 62 s each on 16 vCPUs (AMD EPYC, Intel Xeon).", "rev-vdW-DF2 force constants of an adsorbate by finite differences in our DFT code, 9 runs (61 to 76 atoms): 49 to 190 s each on 16 vCPUs (AMD EPYC, Intel Xeon)."]}